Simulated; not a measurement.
{"formula": "NaGdMgWO6", "space_group": "P2_1", "property": "spontaneous polarisation and its reversal", "method": {"name": "r²SCAN, by the Berry phase along a path from a relaxed non-polar structure, at 0 K", "program": "The DFT code, with our own scripts for that structure, the path, the branch and the barrier", "known_error": "In our tests on 22 ferroelectric phases, the polarisation at 0 K was typically 28% from the one measured at finite temperature and usually too high, by half or more in all five with barriers under 5 meV per atom. At worst it was 6.6 times the measured one in SrBi₂Ta₂O₉ and 3.5 times in Sn₂P₂S₆, or 1.9 and 2.3 times other published values, which we took up only after seeing those misses. No measurement tests the barrier or the field."}, "notes": ["The polarisation is the change from the reference, a non-polar structure halfway to the reversed crystal, on the one branch that the Berry phase follows over 7 points of a path from there to the crystal, which are interpolated and not relaxed. It is the charge that this route carries, and one that moves other atoms, or turns whole molecules, can give another size or the opposite sign.", "The reference was relaxed with its symmetry held, and is given with its own axes, origin and order of sites.", "The reference is the top of the path. Another route could be easier.", "The ideal field comes from the path's steepest slope of the energy against the polarisation, with the whole crystal turning over at once. Real crystals switch at far lower fields, by moving the walls between domains, if they don't break down first.", "Of six far references that were found, DFT was given only the two that a learned potential, PET-OMat, chose after relaxing each itself. No value here is the potential's.", "References were sought only in the crystal's primitive cell. An antipolar order that needs a larger cell wasn't tried, and could lie far lower, even below the crystal.", "The values leave out spin–orbit coupling.", "The remaining notes are on the crystal's structure and ground state.", "In a wide-gap oxide of Ti, V, Nb, Ta, Mo or W, the gap in r²SCAN is typically 0 to 15% below the measured edge of absorption, by our tests.", "r²SCAN can choose the wrong magnetic order, or give one to a crystal that really has none."], "caution": "Some of these results are doubtful; see the notes after them.", "values": {"spontaneous_polarisation_μC_per_cm2": 18.4, "switching_barrier_upper_bound_meV_per_atom": 22.8, "polar_well_depth_upper_bound_meV_per_atom": 22.8, "ideal_switching_field_upper_bound_MV_per_cm": 26.4, "its_components_along_the_axes_μC_per_cm2": {"b": 18.4}, "quanta_between_branches_μC_per_cm2": {"b": 38.1}, "shifts_along_the_polarisation_Å": {"Na": -0.14, "Gd": 0.34, "Mg": 0.07, "W": 0.03, "O1": -0.31, "O2": -0.23, "O3": -0.12, "O4": 0.18, "O5": 0.23, "O6": 0.25}, "reference_band_gap_eV": 3.65, "reference_energy_above_the_crystal_meV_per_atom": 22.8, "reference_structure": {"space_group": "P2_1/m", "cell": {"a": 5.448, "b": 5.454, "c": 7.799, "beta": 90.63}, "sites": [["Na", "2e", 0.2307, 0.25, 0.0004], ["Gd", "2e", 0.2621, 0.25, 0.4957], ["Mg", "2e", 0.7462, 0.25, 0.2466], ["W", "2e", 0.7555, 0.25, 0.7666], ["O", "2e", 0.6545, 0.25, 0.9878], ["O", "2e", 0.848, 0.25, 0.5079], ["O", "4f", 0.0155, 0.502, 0.2116], ["O", "4f", 0.4938, 0.5095, 0.3141]]}}, "structure": {"cell": {"a": 5.378, "b": 5.506, "c": 7.813, "beta": 90.31}, "sites": [["Na", "2a", 0.2467, 0, 0.001], ["Gd", "2a", 0.2618, 0.0876, 0.5005], ["Mg", "2a", 0.2504, 0.5377, 0.7537], ["W", "2a", 0.2409, 0.5318, 0.2348], ["O", "2a", 0.0465, 0.217, 0.7784], ["O", "2a", 0.0699, 0.2359, 0.2174], ["O", "2a", 0.1552, 0.5037, 0.4949], ["O", "2a", 0.3272, 0.5586, 0.011], ["O", "2a", 0.4466, 0.8073, 0.3087], ["O", "2a", 0.4699, 0.8311, 0.6914]], "relaxed_in": "r²SCAN", "starting_structure": "a calculated one from the Open Quantum Materials Database"}, "ground_state": {"method": "r²SCAN", "program": "dft", "energy_above_hull_meV_per_atom": 0, "magnetic_order": "antiferromagnetic"}, "notes_on_the_results": {"notes": ["The shifts of the crystal's sites run from the reference to the crystal, and are measured from the mean of the O atoms. The largest shift in any direction is 0.46 Å, of O.", "The path has a gap at every point that was calculated.", "Another reference, in space group P42_12, lies 60.7 meV per atom above the crystal. Its unrelaxed path's barrier is 60.7 meV per atom. It gives the same polarisation.", "The search went on to far references, which take a large shear, or a shift of over 1.2 Å for some atom or 0.56 Å as a root mean square. Their paths' values are printed only for comparison, since a real crystal may well not switch by so long a route.", "A far one, in space group C222_1, lies 581 meV per atom above the crystal. Its unrelaxed path's barrier is 632 meV per atom, and it carries 18.4 μC/cm².", "A far one, in space group C222_1, lies 315 meV per atom above the crystal. Its unrelaxed path's barrier is 1101 meV per atom, and it carries 37.5 μC/cm²."]}, "run_times": {"this_property": ["r²SCAN relaxation, 7 runs (20 atoms, spin-polarised): from 11 s (36 k-points, 2 steps) to 53 s (48 k-points, 16 steps) on 16 vCPUs (AMD EPYC), summing to 3.2 min.", "r²SCAN single point, 3 runs (20 atoms, spin-polarised): from 21 s (144 k-points) to 29 s (168 k-points) on 16 vCPUs (AMD EPYC), summing to 76 s.", "r²SCAN single point with band energies, 8 runs (20 atoms, spin-polarised): from 22 s (150 k-points, bands at 19 k-points) to 50 s (200 k-points, bands at 102 k-points) on 16 vCPUs (AMD EPYC), summing to 4.5 min.", "r²SCAN single point with Berry-phase polarisation, 43 runs (20 atoms, spin-polarised): from 14 s to 41 s (both of those: 5×5×5 k-mesh) on 16 vCPUs, summing to 20 min.", "The learned potential PET-OMat, screening of polarisation-switching paths (20 atoms, 6 paths): 55 s on 4 vCPUs (AMD EPYC).", "Together these used 7.7 vCPU-hours."]}}